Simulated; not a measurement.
{"series": "Loss of NMe2 from Ga(NMe2)ₙ as a radical, in the gas", "what_changes": "the number of ligands, n", "about": "These values are gathered from the members' own records, and the series may have further members that aren't given here. A pair of members is compared in the methods that have both. The methods disagree on it if two put it in opposite orders, each by more than any stated margin, and it's otherwise too close to tell if one is within that margin. Signs are counted likewise. A percentage is null where the mean size is within the margin. Agreement between methods doesn't show that they're right.", "quantities": [{"quantity": "the reaction's enthalpy at 298 K, in kJ/mol", "methods_and_checks": ["Single points, in Gaussian bases, on PBE0-D3(BJ) structures, with shared vibrational and spin–orbit terms. CCSD(T) is in a triple-zeta basis, with MP2's correction to quadruple zeta. A member may never have been made. The check that follows covers only the members that are marked as within it. On 36 measured main-group bond enthalpies (nearly all to H, halogens or alkyls, and none of them to Ga or In), ωB97M-V is off by a mean of 10 kJ/mol (3.1%), and passes the marks that were set beforehand."], "members": [{"member": "Ga(NMe2)3", "ωB97M-V": 309.8, "PBE0-D3(BJ)": 293.3, "r²SCAN-D4": 276.2, "ωB97M(2)": 317.2, "CCSD(T)": 320.3}, {"member": "Ga(NMe2)2", "ωB97M-V": 96.3, "PBE0-D3(BJ)": 100.9, "r²SCAN-D4": 104.1, "ωB97M(2)": 107.0, "CCSD(T)": 100.7}, {"member": "Ga(NMe2)", "ωB97M-V": 298.9, "PBE0-D3(BJ)": 292.7, "r²SCAN-D4": 290.0, "ωB97M(2)": 310.4, "CCSD(T)": 308.3}], "agreement": {"margin": 4.0, "all methods": {"on_each_member's_sign": {"agree": 3, "disagree": 0}, "on_each_pair's_order": {"agree": 2, "disagree": 1}}, "PBE0-D3(BJ) against ωB97M-V": {"on_each_member's_sign": {"agree": 3, "disagree": 0}, "on_each_pair's_order": {"agree": 2, "disagree": 0, "too_close_to_tell": 1}, "mean_difference": -6.03, "mean_absolute_difference_as_percent_of_the_mean_size": 3.9, "mean_absolute_difference_in_changes_between_members_as_percent_of_their_mean_size": 9.9}, "r²SCAN-D4 against ωB97M-V": {"on_each_member's_sign": {"agree": 3, "disagree": 0}, "on_each_pair's_order": {"agree": 2, "disagree": 1}, "mean_difference": -11.6, "mean_absolute_difference_as_percent_of_the_mean_size": 7.1, "mean_absolute_difference_in_changes_between_members_as_percent_of_their_mean_size": 19.4}, "ωB97M(2) against ωB97M-V": {"on_each_member's_sign": {"agree": 3, "disagree": 0}, "on_each_pair's_order": {"agree": 3, "disagree": 0}, "mean_difference": 9.87, "mean_absolute_difference_as_percent_of_the_mean_size": 4.2, "mean_absolute_difference_in_changes_between_members_as_percent_of_their_mean_size": 1.9}, "CCSD(T) against ωB97M-V": {"on_each_member's_sign": {"agree": 3, "disagree": 0}, "on_each_pair's_order": {"agree": 3, "disagree": 0}, "mean_difference": 8.1, "mean_absolute_difference_as_percent_of_the_mean_size": 3.4, "mean_absolute_difference_in_changes_between_members_as_percent_of_their_mean_size": 2.9}}}, {"quantity": "the length of the bond that breaks, in Å", "methods_and_checks": ["Relaxed in PBE0-D3(BJ), in the DFT code. On 33 measured gas-phase bond lengths, PBE0-D3(BJ) is off by a mean of 0.009 Å (0.5%), and passes the marks that were set beforehand."], "members": [{"member": "Ga(NMe2)3", "PBE0-D3(BJ)": 1.816}, {"member": "Ga(NMe2)2", "PBE0-D3(BJ)": 1.852}, {"member": "Ga(NMe2)", "PBE0-D3(BJ)": 1.873}]}]}